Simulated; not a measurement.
{"film": "amorphous In–Ga–Zn oxide (In:Ga:Zn = 2:3:1)", "defect": "an oxygen vacancy", "method": "Plane-wave PAW DFT in VASP 6.6.1, with the potentials In_d, Ga_d_GW, Zn, O and H, at 450 eV, in a periodic amorphous cell of about 72 metal atoms, made self-consistent at the one k-point (¼, ¼, ¼). Each run begins with a rough one in PBEsol, which in a charged cell gives a BRMIX warning, as it starts from neutral atoms. Every run is a single point at a structure that r²SCAN relaxed in our DFT code, in a cell that a learned potential had quenched. A defect's structure is a minimum from a search about one site. It needn't be the lowest there, nor its charge the stable one. The cell has one defect for about 100 O, and a uniform background cancels any charge. Its O are matched to the perfect film's by the least movement, which also names any vacant site, and a distance from the defect is from the nearest of that site and its H. The O K edge is the absorption of X-rays by one O's 1s electron, in the dipole approximation, as the mean of three polarisations. The cell is made self-consistent, without spin, with a whole 1s electron or half of one taken from that O and from the cell, in the meta-GGA r²SCAN or LAK. With that density held, the empty levels are found at four special k-points. A line's energy is its level, plus the cost in total energy of the whole hole in the same functional, plus one constant for each method, which puts crystalline ZnO's highest peak at 537.6 eV, the median of seven published spectra, which span 1.1 eV. Lines are Gaussians, 1 eV wide at half height, and there are no vibrations or excitations of a second electron. Everything is for 528 to 548 eV. The edge is where the cross-section first reaches 0.25 Mb, the mean energy is weighted by it, and a peak is a maximum that stands out by 3% of the highest. An initial-state shift is the depth of r²SCAN's 1s level with no hole, less the mean in the perfect cell. For that, the levels of the half of the atoms that lie furthest from the defect are aligned with the perfect cell's. The O is the hydroxyl's, or at a vacancy the one within 4 Å whose level the vacancy changes most, up or down. It's compared with the O at the same site of the perfect film. A film's spectrum would be the mean over all its O. The initial-state shifts aren't corrected for the charged defect's periodic images or background. In, Ga and Zn count as bonded to O within 2.65, 2.35 and 2.5 Å, and to H within 2.45, 2.2 and 2.25, and H to O within 1.3.", "film's_making": "The film is modelled by 8 cubic, periodic and stoichiometric cells of 174 atoms, with no surface and no hydrogen of their own. A learned potential cooled each from a melt, at 10 K/ps from 1,900 to 700 K, at no pressure. r²SCAN relaxed the cells to zero pressure, though a cube keeps a shear stress of about 1 GPa, and aged them: it put a vacancy (neutral, and +2) or a proton at each O, or a hydride beside each metal atom, relaxed, undid that and relaxed again, and kept any form that was over 0.04 eV lower with no O–O or metal–metal bond. A wider search can still find lower ones. A sputtered or ALD film isn't made so, and its structure may differ.", "known_errors": "At three sites in r²SCAN with a whole hole, a 3×3×3 mesh in place of the four k-points changed the cross-section by 1% on average, and moved the edge and peaks by at most 0.1 eV, though a faint peak can come or go. No larger cell was tried, and no second code has repeated a spectrum.", "lab_check": "Six measured peaks of crystalline β-Ga₂O₃, In₂O₃ and Mg(OH)₂ were compared with our nearest ones. On the scale that we had fixed beforehand, from the highest peaks of ZnO and MgO, r²SCAN's with a whole hole were 1.0 eV off on average, or 30% of the peaks' spacing, which misses our bar of 15%. That matched different peaks of MgO, so after seeing the spectra we set the scale here on ZnO alone. On it the miss is 0.5 eV (15%) with a whole hole in either functional, which is no fresh test. Half a hole does as well on the oxides, but gives no separate first peak in the hydroxide. The heights weren't checked, and we found no measured spectrum of a film like these or of a defect.", "series": "O K edges: oxygen vacancies in amorphous In–Ga–Zn oxide (In:Ga:Zn = 2:3:1)", "cell": {"name": "cell 2, site 158", "atoms_with_no_defect": "In24 Ga36 Zn12 O102", "side_Å": 12.98, "film's_density_g/cm³": 5.81}, "charge": "+2", "metals_about_the_vacant_site_in_the_perfect_film": "InGa2", "atoms_within_4_Å_of_the_defect_or_described_below,_by_their_numbers_in_this_cell,_xyz_in_Å": "the vacant site: 0.00 0.00 0.00; O 78: -1.80 0.34 -1.07; In 1: -0.03 0.75 -2.04; Ga 25: 1.41 -1.65 -0.54; O 154: 1.14 1.89 -0.50; Ga 35: 0.45 1.81 1.28; O 140: 0.53 0.31 2.34; O 100: 0.83 -2.32 1.13; O 146: -0.11 -2.39 -1.44; O 160: 1.53 -0.72 -2.23; O 156: 2.78 -0.47 0.30; O 131: -1.19 2.48 1.54; In 8: 2.22 -0.87 2.42; Zn 64: 3.14 1.36 -0.35; In 23: -3.45 -1.08 -0.64; Ga 43: -2.89 1.86 -1.35; In 19: -0.79 -2.78 2.37; O 127: -0.64 -0.50 -3.73; O 171: 1.85 2.59 2.24; Ga 30: 0.26 -2.14 -3.25; O 126: -1.98 -1.32 3.15; O 72: 0.63 2.36 -3.12", "O": "atom 154", "is": "the most changed O within 4 Å", "neighbours_(and_how_many_O_each_metal_has)": "Ga at 1.91 Å (4 O), Zn at 2.08 Å (4 O), In at 2.25 Å (5 O), In at 2.31 Å (5 O)", "from_the_defect_Å": 2.26, "in_the_perfect_film": "Ga at 1.96 Å (5 O), Zn at 1.98 Å (4 O), In at 2.07 Å (5 O), In at 2.48 Å (6 O)", "moved_from_there_Å": 0.34, "initial-state_shift_in_r²SCAN_eV": 0.73, "of_which_the_change_from_the_perfect_film_eV": 1.07, "absorption_in_the_perfect_film": {"cross-section_in_Mb_at_every_0.5_eV_from_528_eV": {"r²SCAN, whole hole": "0.00 0.00 0.00 0.00 0.01 0.04 0.13 0.22 0.35 0.51 0.66 0.76 0.87 0.94 0.89 0.83 0.78 0.68 0.59 0.63 0.73 0.75 0.69 0.60 0.52 0.49 0.46 0.43 0.40 0.37 0.36 0.36 0.40 0.43 0.42 0.44 0.46 0.45 0.45 0.44 0.42", "r²SCAN, half a hole": "0.00 0.00 0.00 0.01 0.02 0.08 0.16 0.26 0.38 0.53 0.70 0.73 0.75 0.83 0.92 0.99 0.96 0.79 0.73 0.83 0.91 0.92 0.85 0.74 0.67 0.64 0.59 0.53 0.48 0.44 0.42 0.44 0.48 0.47 0.50 0.53 0.52 0.52 0.53 0.50 0.46", "LAK, whole hole": "0.00 0.00 0.00 0.00 0.01 0.06 0.14 0.24 0.36 0.51 0.66 0.75 0.86 0.90 0.85 0.81 0.75 0.65 0.56 0.60 0.68 0.70 0.66 0.58 0.49 0.46 0.43 0.41 0.39 0.37 0.36 0.36 0.38 0.41 0.41 0.43 0.45 0.43 0.45 0.45 0.42"}, "peaks_in_eV_(and_Mb)": {"r²SCAN, whole hole": "534.5 (0.94), 538.3 (0.75), 546.0 (0.46)", "r²SCAN, half a hole": "535.7 (1.00), 538.3 (0.93), 545.5 (0.53)", "LAK, whole hole": "534.4 (0.91), 538.4 (0.70), 547.2 (0.46)"}, "edge_eV": {"r²SCAN, whole hole": 531.61, "r²SCAN, half a hole": 531.45, "LAK, whole hole": 531.56}, "mean_energy_eV": {"r²SCAN, whole hole": 538.77, "r²SCAN, half a hole": 538.96, "LAK, whole hole": 538.74}}, "absorption_with_the_defect": {"cross-section_in_Mb_at_every_0.5_eV_from_528_eV": {"r²SCAN, whole hole": "0.00 0.00 0.00 0.00 0.00 0.00 0.02 0.10 0.34 0.67 0.88 0.94 0.97 1.00 0.97 0.85 0.72 0.68 0.71 0.74 0.77 0.77 0.72 0.65 0.57 0.47 0.42 0.38 0.34 0.32 0.30 0.27 0.25 0.25 0.26 0.28 0.33 0.36 0.36 0.39 0.41", "r²SCAN, half a hole": "0.00 0.00 0.00 0.00 0.00 0.01 0.06 0.18 0.40 0.65 0.84 0.86 0.89 1.00 1.05 0.99 0.93 0.89 0.85 0.87 0.97 1.01 0.97 0.89 0.74 0.63 0.58 0.51 0.43 0.39 0.35 0.32 0.30 0.30 0.31 0.35 0.38 0.39 0.43 0.45 0.42", "LAK, whole hole": "0.00 0.00 0.00 0.00 0.00 0.00 0.02 0.13 0.39 0.70 0.89 0.92 0.95 0.97 0.92 0.80 0.69 0.66 0.70 0.72 0.75 0.72 0.68 0.64 0.56 0.45 0.39 0.36 0.33 0.31 0.29 0.26 0.25 0.25 0.26 0.28 0.34 0.36 0.36 0.39 0.40"}, "peaks_in_eV_(and_Mb)": {"r²SCAN, whole hole": "534.5 (1.00), 538.2 (0.78)", "r²SCAN, half a hole": "534.9 (1.05), 538.4 (1.01), 547.4 (0.46)", "LAK, whole hole": "534.4 (0.97), 538.1 (0.75)"}, "edge_eV": {"r²SCAN, whole hole": 531.84, "r²SCAN, half a hole": 531.68, "LAK, whole hole": 531.76}, "mean_energy_eV": {"r²SCAN, whole hole": 538.2, "r²SCAN, half a hole": 538.42, "LAK, whole hole": 538.17}}, "change_from_the_perfect_film_eV": {"edge": {"r²SCAN, whole hole": 0.23, "r²SCAN, half a hole": 0.23, "LAK, whole hole": 0.2}, "mean energy": {"r²SCAN, whole hole": -0.57, "r²SCAN, half a hole": -0.54, "LAK, whole hole": -0.57}}, "run_times": ["r²SCAN ground state, with core levels and field gradients, in VASP, 2 runs (173 to 174 atoms): 697 to 832 s each on 16 vCPUs (AMD EPYC).", "r²SCAN single point with a core hole, and its absorption at that density, in VASP, 2 runs (173 to 174 atoms): 2,926 to 3,035 s each on 16 vCPUs (AMD EPYC).", "r²SCAN single point with half a core hole, and its absorption at that density, in VASP, 2 runs (173 to 174 atoms): 1,704 to 2,061 s each on 16 vCPUs (AMD EPYC).", "LAK single point with a core hole, and its absorption at that density, in VASP, 2 runs (173 to 174 atoms): 2,307 to 2,314 s each on 16 vCPUs (AMD EPYC).", "LAK ground state, with core levels and field gradients, in VASP, 2 runs (173 to 174 atoms): 854 to 1,083 s each on 16 vCPUs (AMD EPYC, Intel Xeon)."]}